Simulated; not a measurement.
{"formula": "Rh4Pd5Ge4", "space_group": "I4/m", "property": "Bader charges", "method": {"name": "r²SCAN, with Bader's analysis of the density", "program": "our DFT code", "known_error": "In our tests on over 100 crystals, our DFT code's and VASP's mean charges of an element differed by 0.01 e in the median, and by about 0.3 e at most, in perchlorates, where our DFT code's match a calculation with all the electrons."}, "notes": ["Sites are numbered by element in the order of the structure's list, and are given only where an element's atoms differ by 0.05 e or more.", "A Bader charge is not an oxidation state: in a salt it's usually smaller, and in an alloy it also counts how the atoms share the space.", "Our own script averages the atoms' charges, and gives any maximum of the density on a bond between two like atoms of a non-metal or metalloid to those atoms.", "Electrons between the atoms, as in an electride, count as an atom's unless the density has a maximum there."], "structure": {"cell": {"a": 9.819, "c": 3.953}, "sites": [["Rh", "8h", 0.1086, 0.406, 0], ["Pd", "2a", 0, 0, 0], ["Pd", "8h", 0.3114, 0.6146, 0], ["Ge", "8h", 0.0842, 0.7535, 0]], "relaxed_in": "r²SCAN", "starting_structure": "a calculated one from the Alexandria database"}, "values": {"mean_charges_e": {"Rh": -0.25, "Pd": -0.18, "Ge": 0.48}, "charges_of_unlike_sites_e": {"Pd1": -0.28, "Pd2": -0.16}, "mean_basin_volumes_Å3": {"Rh": 15.2, "Pd": 16.0, "Ge": 12.5}}, "ground_state": {"method": "r²SCAN", "program": "our DFT code", "energy_above_hull_meV_per_atom": 66, "magnetic_order": "none"}, "run_times": {"this_property": ["Our DFT code, r²SCAN single point with Bader charges (13 atoms, 648 k-points): 32 s on 16 vCPUs (Intel Xeon)."]}}